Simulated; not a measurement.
{"material": "amorphous SiO₂/largely crystalline HfO₂ with an oxide layer of 75% W and 25% Nb", "family": "dipole layers between amorphous silica and largely crystalline hafnia", "design": {"dopant": "W", "codopant": "Nb", "share": 25}, "added_cations_1e14_per_cm2": {"Nb": 1.81, "W": 5.44}, "method": "Learned potentials made this structure. NEP89 quenched the two films, and PET-MAD relaxed them, and then, with every mass set to 25 u, melted the middle of the stack at 5000 K, held it at 3200 K for 4.5 ps, cooled it to 1400 K in 9 ps and then to 100 K, and relaxed it. r²SCAN at 500 eV (PAW, Γ point, dipole correction) then relaxed it for up to 12 steps, towards 0.12 eV/Å. Atoms tagged 0 stayed where the potentials put them, and those tagged 2 moved as one body. The undoped stacks' and crystalline oxides' values were calculated beforehand in the DFT code, with the same PAW files. A threshold shift is the vacuum step of a blank, which is the same stack with a layer of HfO₂, less this stack's.", "check_against_measurements": "This method missed its check: for six elements, differences between mean shifts were 0.32 V off, where 0.25 was allowed and predicting no change gives 0.44. That supports a large change's direction, and not its size. The other quantities are unchecked. No measured shift was compared for Nb. No measured shift was compared for W.", "limits": "There is no silicon channel, gate metal or fixed charge, and the layer was put at the interface by hand. The potentials have no explicit long-range electrostatics. PET-MAD's energies favour large dipoles more than r²SCAN's do, so it probably exaggerates differences between layers. The slab's free faces can set its gap. The melt's height is fixed by an assumed volume for each oxide, which the added thickness mostly repeats.", "note": "This is one small glass. Its step scatters from glass to glass by 0.6 to 1.2 V, depending on the layer, so only the mean of many is a prediction. A state's shares are as the DFT code divides it among the atoms, and another division would give other shares.", "zero_of_the_shifts": "The blank only adds HfO₂ to HfO₂, which should shift nothing, yet its vacuum step lies 0.26 ± 0.05 V from that of the stack with no layer, for an unknown cause. So the zero of these shifts is unsure by about that much, and those from the blank were mostly more negative than the measured ones. This layer's mean shift is negative from the blank and positive from the stack with no layer, so the calculation doesn't show which way it moves a threshold.", "threshold_shift_of_all_cells_V": {"mean": -0.154, "standard_error": 0.077, "cells": 127, "mean_from_the_stack_with_no_layer": 0.11}, "r2SCAN": {"vacuum_step_hafnia_less_silica_eV": -1.98, "slab_gap_eV": 3.104, "highest_filled_state_shares": {"O": 0.96, "Si": 0.0, "Hf": 0.03, "W": 0.0, "Nb": 0.01}, "lowest_empty_state_shares": {"O": 0.38, "Si": 0.0, "Hf": 0.07, "W": 0.54, "Nb": 0.01}, "threshold_shift_V": 0.335, "largest_force_left_eV_per_angstrom": 0.08, "dopants": {"Nb": {"effective_coordination_number": 4.7, "oxygen_bond_angstrom": 1.923, "share_of_its_oxygens_on_Si": 0.0, "share_of_its_oxygens_on_Hf": 0.91}, "W": {"effective_coordination_number": 4.36, "oxygen_bond_angstrom": 1.822, "share_of_its_oxygens_on_Si": 0.15, "share_of_its_oxygens_on_Hf": 0.62}}, "Si_O_Si_bridges": 45, "oxygens_on_one_Si": 6, "O_O_bonds": 0}, "structure_from_the_learned_potentials": {"cell_angstrom": [10.5, 10.5, 31.0], "elements": "O O O O O O Si Si Si O O O Si O Si Si Si Si O O O O O Si O O O Si O O Si O O O Si O O O Si O O Si O O O O O Si Si O Si O O O O O Si O O Si O Si O Si Si Si O O Si O O O O Hf Hf O Hf Hf O O Hf O O O Hf O O O O O O O Hf O Hf O O O O O Hf Hf O O O Hf Hf Hf O Hf O Hf O O O Hf O Hf O O O O O Hf O O O O O Hf O O Hf O Hf O O O Hf O O Hf Hf O O O O O O W O O O O O O O O O O O O Nb W O Nb O W W O O W O O W", "tags": "1100110000001101000110000111010110110110110000010000101110000101010101111222211212222121212221212122212221121111211212122121111222121111111122121111111111111111111111111111111", "positions_angstrom": [[0.945, 5.515, 12.323], [3.216, 5.464, 10.962], [2.245, 6.961, 6.2], [9.739, 0.756, 5.414], [0.575, 1.196, 11.292], [6.982, 10.121, 10.385], [4.377, 3.445, 6.982], [8.325, 4.834, 6.762], [2.793, 5.748, 7.129], [3.972, 4.904, 6.35], [1.731, 2.239, 9.052], [9.006, 8.667, 5.742], [5.611, 9.256, 13.686], [4.242, 9.31, 12.846], [6.05, 4.673, 8.99], [7.757, 0.082, 11.743], [5.438, 9.182, 6.818], [8.047, 7.608, 6.539], [8.058, 1.578, 7.185], [2.74, 2.533, 11.326], [3.618, 7.989, 10.646], [2.16, 9.079, 7.951], [0.265, 2.458, 6.99], [9.608, 6.411, 8.773], [4.755, 3.789, 8.542], [7.092, 3.936, 10.045], [2.812, 7.138, 12.96], [0.355, 10.12, 11.456], [3.973, 8.956, 6.143], [6.405, 5.363, 14.956], [6.451, 1.424, 7.062], [7.704, 1.732, 11.73], [3.242, 4.563, 13.489], [10.213, 9.863, 7.621], [10.235, 4.943, 11.405], [0.359, 3.7, 10.594], [1.187, 9.284, 5.543], [5.483, 6.033, 9.715], [4.094, 1.664, 11.551], [9.506, 5.06, 7.875], [9.618, 6.018, 10.343], [2.565, 5.614, 12.457], [5.422, 9.258, 8.461], [1.712, 4.614, 7.6], [3.032, 2.526, 6.868], [6.487, 8.022, 6.412], [5.645, 2.652, 6.35], [3.926, 6.522, 9.945], [9.346, 2.083, 6.324], [3.34, 6.514, 8.441], [2.411, 8.58, 6.415], [6.914, 4.845, 7.609], [6.884, 9.88, 12.932], [8.411, 7.38, 8.148], [0.4, 9.421, 10.035], [9.291, 10.032, 11.961], [1.323, 2.425, 10.584], [0.404, 7.352, 8.544], [8.251, 6.157, 5.825], [1.647, 2.975, 7.623], [6.047, 0.08, 6.259], [3.043, 8.495, 12.114], [5.942, 1.275, 8.595], [6.794, 3.065, 11.397], [10.173, 9.781, 6.0], [5.633, 10.48, 9.535], [8.738, 3.546, 5.84], [4.373, 0.359, 10.55], [0.667, 8.96, 8.565], [5.289, 2.622, 11.13], [1.66, 9.407, 12.186], [4.038, 1.494, 13.16], [9.444, 0.892, 18.149], [2.037, 4.386, 24.054], [9.034, 4.38, 24.06], [0.286, 0.244, 23.762], [0.291, 6.969, 25.155], [1.71, 7.033, 17.03], [3.705, 6.0, 20.806], [7.288, 5.495, 23.775], [7.546, 1.173, 21.581], [7.288, 0.246, 23.769], [5.54, 5.826, 25.586], [0.27, 2.966, 23.571], [3.787, 1.716, 25.155], [9.549, 1.748, 21.549], [2.035, 0.576, 25.572], [1.054, 5.72, 15.506], [5.534, 3.014, 25.54], [2.16, 8.116, 21.759], [2.046, 8.269, 25.518], [3.804, 8.218, 23.567], [0.282, 1.718, 25.154], [3.945, 0.797, 20.131], [3.795, 6.971, 25.154], [6.762, 10.427, 19.945], [9.041, 8.267, 25.532], [2.039, 2.219, 21.536], [2.041, 5.83, 25.578], [2.029, 3.016, 25.521], [5.541, 9.631, 24.05], [1.819, 3.216, 18.186], [9.037, 0.571, 25.58], [3.79, 0.246, 23.76], [5.545, 8.268, 25.53], [7.09, 4.778, 20.938], [3.072, 2.802, 14.368], [5.54, 4.38, 24.063], [5.909, 7.475, 17.037], [3.846, 5.632, 18.921], [3.635, 3.4, 19.208], [5.65, 3.448, 17.692], [5.532, 0.571, 25.578], [9.232, 7.126, 21.333], [1.493, 4.776, 21.926], [7.285, 1.717, 25.162], [8.579, 9.881, 21.926], [9.036, 9.63, 24.053], [1.063, 2.948, 14.047], [9.044, 5.824, 25.584], [3.795, 2.967, 23.574], [5.456, 4.107, 21.904], [3.792, 5.493, 23.77], [8.901, 2.86, 18.572], [5.639, 9.14, 22.02], [6.371, 6.633, 21.265], [7.548, 2.7, 20.119], [9.028, 3.014, 25.538], [7.283, 2.964, 23.577], [2.039, 9.635, 24.047], [5.867, 4.769, 19.216], [0.287, 5.492, 23.769], [4.098, 2.612, 21.418], [0.244, 3.289, 19.585], [7.454, 8.345, 21.279], [5.601, 1.496, 21.914], [2.258, 3.262, 16.228], [8.112, 8.015, 19.286], [4.133, 7.74, 21.539], [7.511, 3.267, 17.27], [0.285, 8.217, 23.569], [7.293, 6.971, 25.162], [0.716, 6.734, 21.846], [7.294, 8.216, 23.572], [6.649, 4.022, 12.709], [9.07, 4.422, 12.368], [4.694, 5.069, 16.9], [9.044, 4.365, 21.93], [3.131, 7.362, 18.295], [4.55, 0.656, 16.204], [0.37, 9.522, 19.738], [1.77, 1.09, 18.313], [4.803, 2.48, 15.823], [4.682, 8.654, 19.764], [3.414, 7.091, 15.729], [0.947, 9.088, 17.041], [5.568, 10.25, 15.032], [5.424, 1.366, 17.925], [8.08, 6.7, 13.304], [8.607, 5.11, 19.269], [9.041, 4.442, 14.977], [10.375, 3.357, 17.131], [0.349, 3.056, 21.509], [0.47, 10.354, 18.248], [1.998, 5.199, 18.06], [0.391, 4.041, 15.417], [0.636, 6.559, 19.876], [5.068, 10.317, 19.24], [5.163, 6.622, 15.77], [4.33, 9.832, 17.518], [5.703, 7.781, 14.328], [9.407, 6.738, 19.246], [10.085, 6.9, 17.604], [2.946, 0.699, 15.561], [7.83, 5.075, 13.731]]}, "structure_after_r2SCAN": {"cell_angstrom": [10.5, 10.5, 31.0], "elements": "O O O O O O Si Si Si O O O Si O Si Si Si Si O O O O O Si O O O Si O O Si O O O Si O O O Si O O Si O O O O O Si Si O Si O O O O O Si O O Si O Si O Si Si Si O O Si O O O O Hf Hf O Hf Hf O O Hf O O O Hf O O O O O O O Hf O Hf O O O O O Hf Hf O O O Hf Hf Hf O Hf O Hf O O O Hf O Hf O O O O O Hf O O O O O Hf O O Hf O Hf O O O Hf O O Hf Hf O O O O O O W O O O O O O O O O O O O Nb W O Nb O W W O O W O O W", "tags": "1100110000001101000110000111010110110110110000010000101110000101010101111222211212222121212221212122212221121111211212122121111222121111111122121111111111111111111111111111111", "positions_angstrom": [[0.95, 5.57, 12.355], [3.194, 5.51, 10.955], [2.245, 6.961, 6.2], [9.739, 0.756, 5.414], [0.58, 1.236, 11.281], [7.012, 10.13, 10.369], [4.377, 3.445, 6.982], [8.325, 4.834, 6.762], [2.793, 5.748, 7.129], [3.972, 4.904, 6.35], [1.731, 2.239, 9.052], [9.006, 8.667, 5.742], [5.646, 9.332, 13.671], [4.269, 9.36, 12.847], [6.05, 4.673, 8.99], [7.791, 0.121, 11.715], [5.438, 9.182, 6.818], [8.047, 7.608, 6.539], [8.058, 1.578, 7.185], [2.774, 2.535, 11.33], [3.654, 8.02, 10.636], [2.16, 9.079, 7.951], [0.265, 2.458, 6.99], [9.608, 6.411, 8.773], [4.755, 3.789, 8.542], [7.114, 3.96, 10.033], [2.828, 7.203, 12.953], [0.379, 10.158, 11.442], [3.973, 8.956, 6.143], [6.493, 5.435, 14.938], [6.451, 1.424, 7.062], [7.748, 1.765, 11.692], [3.285, 4.646, 13.479], [10.213, 9.863, 7.621], [10.272, 4.971, 11.408], [0.445, 3.76, 10.598], [1.187, 9.284, 5.543], [5.484, 6.031, 9.723], [4.142, 1.691, 11.556], [9.506, 5.06, 7.875], [9.632, 6.029, 10.345], [2.573, 5.683, 12.456], [5.422, 9.258, 8.461], [1.712, 4.614, 7.6], [3.032, 2.526, 6.868], [6.487, 8.022, 6.412], [5.645, 2.652, 6.35], [3.934, 6.544, 9.939], [9.346, 2.083, 6.324], [3.34, 6.514, 8.441], [2.411, 8.58, 6.415], [6.914, 4.845, 7.609], [6.909, 9.968, 12.92], [8.411, 7.38, 8.148], [0.415, 9.442, 10.031], [9.316, 10.06, 11.948], [1.358, 2.452, 10.584], [0.404, 7.352, 8.544], [8.251, 6.157, 5.825], [1.647, 2.975, 7.623], [6.047, 0.08, 6.259], [3.077, 8.549, 12.098], [5.942, 1.275, 8.595], [6.831, 3.097, 11.389], [10.173, 9.781, 6.0], [5.652, 10.481, 9.532], [8.738, 3.546, 5.84], [4.414, 0.377, 10.568], [0.667, 8.96, 8.565], [5.324, 2.658, 11.126], [1.7, 9.468, 12.164], [4.103, 1.561, 13.17], [9.569, 0.996, 18.135], [2.14, 4.499, 24.063], [9.138, 4.493, 24.069], [0.389, 0.358, 23.771], [0.394, 7.083, 25.164], [1.842, 7.165, 17.012], [3.84, 6.122, 20.794], [7.392, 5.608, 23.784], [7.636, 1.293, 21.592], [7.392, 0.359, 23.778], [5.643, 5.939, 25.595], [0.373, 3.08, 23.58], [3.89, 1.83, 25.164], [9.64, 1.885, 21.584], [2.139, 0.69, 25.581], [1.166, 5.839, 15.502], [5.637, 3.127, 25.548], [2.254, 8.209, 21.768], [2.149, 8.383, 25.527], [3.908, 8.332, 23.576], [0.385, 1.831, 25.163], [4.031, 0.91, 20.153], [3.898, 7.085, 25.163], [6.83, 10.567, 19.95], [9.144, 8.38, 25.541], [2.149, 2.348, 21.56], [2.144, 5.943, 25.587], [2.132, 3.129, 25.53], [5.644, 9.744, 24.059], [1.927, 3.355, 18.177], [9.14, 0.685, 25.589], [3.893, 0.359, 23.769], [5.648, 8.381, 25.539], [7.201, 4.878, 20.926], [3.12, 2.887, 14.351], [5.643, 4.494, 24.072], [6.038, 7.59, 17.003], [3.969, 5.745, 18.908], [3.73, 3.515, 19.213], [5.768, 3.539, 17.667], [5.635, 0.684, 25.587], [9.332, 7.258, 21.332], [1.603, 4.891, 21.938], [7.388, 1.831, 25.171], [8.664, 10.002, 21.925], [9.139, 9.744, 24.062], [1.122, 3.04, 14.052], [9.147, 5.937, 25.593], [3.898, 3.08, 23.583], [5.572, 4.222, 21.909], [3.896, 5.607, 23.779], [9.015, 2.952, 18.547], [5.745, 9.238, 22.03], [6.512, 6.738, 21.24], [7.674, 2.808, 20.115], [9.131, 3.128, 25.547], [7.386, 3.078, 23.586], [2.142, 9.749, 24.056], [5.986, 4.843, 19.209], [0.39, 5.605, 23.778], [4.2, 2.741, 21.421], [0.356, 3.379, 19.588], [7.554, 8.464, 21.256], [5.695, 1.62, 21.928], [2.346, 3.396, 16.214], [8.231, 8.147, 19.276], [4.221, 7.866, 21.532], [7.624, 3.353, 17.25], [0.388, 8.33, 23.578], [7.396, 7.085, 25.17], [0.8, 6.844, 21.851], [7.398, 8.329, 23.581], [6.697, 4.039, 12.717], [9.107, 4.404, 12.346], [4.815, 5.18, 16.904], [9.17, 4.498, 21.936], [3.246, 7.476, 18.296], [4.588, 0.751, 16.193], [0.581, 9.711, 19.76], [1.908, 1.23, 18.249], [4.879, 2.565, 15.812], [4.776, 8.784, 19.77], [3.535, 7.199, 15.716], [1.074, 9.198, 17.051], [5.587, 10.315, 15.022], [5.518, 1.464, 17.914], [8.111, 6.737, 13.184], [8.712, 5.226, 19.256], [9.141, 4.602, 14.949], [10.473, 3.514, 17.136], [0.452, 3.169, 21.51], [0.615, 10.486, 18.239], [2.117, 5.326, 18.045], [0.477, 4.174, 15.408], [0.737, 6.66, 19.888], [5.143, 10.448, 19.234], [5.282, 6.723, 15.748], [4.357, 9.961, 17.524], [5.798, 7.852, 14.287], [9.514, 6.854, 19.241], [10.2, 7.016, 17.612], [2.981, 0.798, 15.556], [7.89, 5.132, 13.69]]}, "run_times": ["melt and quench of 2 cells with the learned potential PET-MAD, 64 runs (175 atoms): 2,221 to 6,387 s each on 4 vCPUs (AMD EPYC, Intel Xeon).", "r²SCAN relaxation, 128 runs (175 atoms): 112 to 1,471 s each on 16 vCPUs (AMD EPYC, Intel Xeon).", "HSE06 single point, 4 runs (175 atoms): 628 to 1,194 s each on 16 vCPUs (AMD EPYC, Intel Xeon)."]}